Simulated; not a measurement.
{"formula": "C2H6N4O4PRb", "space_group": "Fdd2", "property": "Bader charges", "method": {"name": "r²SCAN+rVV10, with Bader's analysis of the density", "program": "our DFT code", "known_error": "In our tests on over 100 crystals, our DFT code's and VASP's mean charges of an element differed by 0.01 e in the median, and by about 0.3 e at most, in perchlorates, where our DFT code's match a calculation with all the electrons."}, "notes": ["Sites are numbered by element in the order of the structure's list, and are given only where an element's atoms differ by 0.05 e or more.", "A Bader charge is not an oxidation state: in a salt it's usually smaller, and in an alloy it also counts how the atoms share the space.", "Our own script averages the atoms' charges, and gives any maximum of the density on a bond between two like atoms of a non-metal or metalloid to those atoms.", "The remaining notes are on the crystal's structure and ground state.", "The gap in r²SCAN+rVV10 is typically 20 to 30% too narrow, by our tests."], "structure": {"cell": {"a": 10.609, "b": 12.538, "c": 11.061}, "sites": [["Rb", "8a", 0, 0, -0.0008], ["C", "16b", 0.0845, 0.1375, 0.7157], ["P", "8a", 0, 0, 0.3196], ["O", "16b", 0.0129, 0.3608, 0.2801], ["O", "16b", 0.0295, 0.1008, 0.253], ["N", "16b", 0.0984, 0.2978, 0.9512], ["N", "16b", 0.1247, 0.229, 0.6607], ["H", "16b", 0.0312, 0.2929, 0.8866], ["H", "16b", 0.0715, 0.2941, 0.6839], ["H", "16b", 0.1113, 0.4792, 0.2317]], "relaxed_in": "r²SCAN+rVV10", "starting_structure": "a calculated one from the Materials Project"}, "values": {"mean_charges_e": {"Rb": 0.9, "C": 2.0, "P": 3.77, "O": -1.42, "N": -1.48, "H": 0.49}, "charges_of_unlike_sites_e": {"O1": -1.29, "O2": -1.55, "N1": -1.32, "N2": -1.63}, "mean_basin_volumes_Å3": {"Rb": 25.8, "C": 4.2, "P": 3.2, "O": 17.0, "N": 15.7, "H": 2.6}}, "ground_state": {"method": "r²SCAN+rVV10", "program": "our DFT code", "energy_above_hull_meV_per_atom": 21, "magnetic_order": "none"}, "run_times": {"this_property": ["Our DFT code, r²SCAN+rVV10 single point with Bader charges (36 atoms, 5×5×5 k-mesh): 24 s on 16 vCPUs (AMD EPYC)."]}}